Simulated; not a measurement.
{"formula": "WSe2", "space_group": "R3m", "property": "point defect", "of": {"defect": "interstitial Se"}, "method": {"name": "r²SCAN+rVV10 supercell at one k-point, searched from several starting structures in PBEsol, corrected for its size, and set against HSE06's band edges", "program": "VASP 6.6.1, with our DFT code for the band edges and the permittivity, and pydefect 0.10.1 for the correction"}, "notes": ["Charges from +4 to −2 were calculated, in a supercell of 48 atoms whose images lie 10.1 Å apart. There, at one mean-value k-point, away from Γ, VASP relaxed 32 defect structures with PBEsol, and then, with r²SCAN+rVV10, the best at each charge that the defect held. A relaxation stops, often at its first step in the second functional, once it is predicted to gain under 4 meV more in the first or 8 meV in the second, and that gain is counted. One that runs out of steps may have up to 50 meV left. The size correction (after Kumagai and Oba) uses a static permittivity of 6.3 to 14.6 by axis.", "Only its likeliest places were calculated, so a lower one may have been missed. Only the nearest neighbours are listed, so longer bonds may be left out.", "The remaining notes are on the crystal's structure and ground state.", "The gap in r²SCAN+rVV10 is typically 20 to 30% too narrow, by our tests.", "With spin–orbit coupling a gap in r²SCAN+rVV10 is usually too narrow, so it needn't be nearer the real one than the gap without."], "caution": "Some of these results are doubtful; see the notes after them.", "structure": {"cell": {"a": 3.302, "c": 19.741}, "sites": [["W", "3a", 0, 0, 0], ["Se", "3a", 0, 0, 0.2491], ["Se", "3a", 0, 0, 0.4177]], "relaxed_in": "r²SCAN+rVV10", "starting_structure": "a calculated one from the Alexandria database"}, "values": {"host_band_gap_eV": 1.54, "stable_charges": [0], "transition_levels": [], "formation_energy_with_fermi_level_at_valence_band_top_eV": {"+2": 4.58, "+1": 4.05, "0": 3.97, "-1": 6.02, "-2": 7.38}, "formation_energy_with_fermi_level_in_mid_gap_eV": 3.97, "growth_for_these_energies": {"favours_the_defect": "most", "chemical_potentials_from_elements_at_0_K_eV": {"Se": 0.0}, "in_equilibrium_with": ["elemental Se"]}, "opposite_growth": {"chemical_potentials_from_elements_at_0_K_eV": {"Se": -0.92}, "in_equilibrium_with": ["elemental W"], "adds_to_formation_energy_eV": 0.92}}, "ground_state": {"method": "r²SCAN+rVV10", "program": "our DFT code", "energy_above_hull_meV_per_atom": 0, "magnetic_order": "none"}, "notes_on_the_results": {"notes": ["Aligned by the mean electrostatic potential, HSE06's valence-band top lies 0.18 eV below r²SCAN+rVV10's, and its conduction-band bottom 0.20 eV above r²SCAN+rVV10's, whose gap is 1.16 eV with the supercell's settings. These values leave out spin–orbit coupling, which narrows the ground state's gap by 0.15 eV. Unless it is said below, a deep level stays put while those edges move, so its depth changes by that edge's shift.", "The defect is neutral at every Fermi level, with no level in the gap. No positive state was found to be stable in the gap (though the crossing (+1/0) lies only 0.08 eV inside the valence band). No negative state was found to be stable in the gap (though the crossing (0/−2) lies only 0.17 eV inside the conduction band).", "At a charge of 0, it has 2 Se at 2.30 Å.", "At a charge of −2 it or the atoms near it can rearrange, but the best such structure that was found misses being stable by 0.33 eV where it comes nearest: it has 6 Se at 2.58 to 2.70 Å.", "These numbers aren't settled, and are only for information. With the Fermi level at the valence-band top, the formation energy came out at 6.08 eV at a charge of +4.", "With the Fermi level at the valence-band top, the formation energy is 5.25 eV at a charge of +3. By these runs that charge is never stable, and in a larger cell the defect may not keep it."], "on_the_method": {"known_error": "This sort of defect wasn't checked systematically, but donors' levels deeper than 0.1 eV were 0.4 eV from measured ones on average, and anion vacancies' 0.6 eV; formation energies were 0.5 eV off for Schottky and Frenkel pairs, nearly all in halides, and a like calculation of neutral oxygen vacancies was 0.8 eV off."}}, "run_times": {"this_property": ["Our DFT code, r²SCAN single point, 2 runs (3 atoms): 5 s (196 k-points) and 8 s (722 k-points) on 4 vCPUs (AMD EPYC).", "Our DFT code, r²SCAN single point with band energies, 4 runs (3 atoms): from 5 s (196 k-points, bands at 26 k-points) to 8 s (196 k-points, bands at 112 k-points) on 4 vCPUs (AMD EPYC), summing to 24 s.", "Our DFT code, HSE06 single point with band energies (3 atoms, 256 k-points, bands at 4 k-points): 21 s on 16 vCPUs (AMD EPYC).", "Our DFT code, r²SCAN DFPT Γ-point phonons, permittivity and Born charges with their ground state (3 atoms, 256 k-points, further k-points of its own for the field's response): 15 s on 4 vCPUs (AMD EPYC).", "pydefect, finite-size charge corrections, 31 runs: 2 to 4 s each on 4 vCPUs, summing to 67 s.", "Its runs, timed or not, include those on the perfect crystal, and any on an element, but not those behind its hull of competing phases."]}}